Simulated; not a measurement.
{"formula": "ZrW2O8", "space_group": "P2_13", "property": "the gap and the moments in a hybrid functional", "method": {"name": "a hybrid functional, starting from the crystal as relaxed in r²SCAN", "program": "dft", "settings": {"hybrid": "r2SCANh"}, "run_in": "r²SCANh", "as_run": ["The DFT code calculated the crystal as relaxed in r²SCAN, with no atom moved, in r²SCANh, which has 10% exact exchange at every range, with the rest of exchange and correlation from r²SCAN."], "in_general": "Bands and any moments are made self-consistent in the hybrid from the ground state's magnetic order, with atoms held and without spin–orbit coupling. The less a crystal screens, the more exact exchange it needs. In our tests against 125 nonmagnetic solids' measured gaps, HSE06 was mostly nearer where PBE0 gave under 5 eV, which averaged 0.5 too wide. PBE0 was nearer above. Beyond 6.5 eV both fell short. The DFT code gives the levels and the moments, and our own scripts find the band edges among them."}, "notes": ["The DFT code calculated the crystal as relaxed in r²SCAN, with no atom moved, in r²SCANh, which has 10% exact exchange at every range, with the rest of exchange and correlation from r²SCAN."], "structure": {"cell": {"a": 9.21}, "sites": [["Zr", "4a", 0.2516, 0.2516, 0.2516], ["W", "4a", 0.5914, 0.5914, 0.5914], ["W", "4a", 0.8497, 0.8497, 0.8497], ["O", "4a", 0.484, 0.484, 0.484], ["O", "4a", 0.7409, 0.7409, 0.7409], ["O", "12b", 0.036, 0.8064, 0.8166], ["O", "12b", 0.0442, 0.3036, 0.188]], "relaxed_in": "r²SCAN", "starting_structure": "a measured one from the Crystallography Open Database"}, "values": {"band_gap_by_r²SCANh_in_eV": 5.0}, "notes_on_the_results": {"notes": ["Band gap (r²SCANh): 5.00 eV, indirect, from R to a point near k = (0.43, 0, 0). The least direct gap is 5.07 eV, at a point near k = (0.43, 0, 0). r²SCAN's own gap is 4.16 eV, and its least direct gap is 4.24 eV. Here k is in the reciprocal axes of the conventional cell."]}, "run_times": {"this_calculation": ["r²SCANh single point with band energies (44 atoms, 2×2×2 k-mesh, bands at 1 k-point): 35 s on 16 vCPUs (AMD EPYC)."]}}